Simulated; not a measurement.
{"formula": "AgInCl4", "space_group": "P-42c", "property": "refractive index and optical absorption", "method": {"name": "r²SCAN+rVV10 by independent particles, moved to HSE06's gap, without excitons, local fields, phonons or spin–orbit coupling", "program": "dft", "known_error": "In our tests on 54 crystals with direct gaps over 1.2 eV, it missed the refractive index measured below the gap by 3% on average, while Abbe numbers were about a quarter too high, and absorption near the edge was often only half the measured."}, "notes": ["The onsets share the error of HSE06's gap. In our tests on 80 compounds of Cu or Ag, HSE06 missed the measured gap by 0.35 eV on average, and was usually too narrow.", "The remaining notes are on the crystal's structure and ground state.", "r²SCAN+rVV10 puts Cu's and Ag's filled d levels too high, so such a compound's gap is typically 1 to 2 eV too narrow, and can close."], "caution": "Some of these results are doubtful; see the notes after them.", "structure": {"cell": {"a": 5.374, "c": 11.848}, "sites": [["Ag", "2e", 0, 0, 0], ["In", "2b", 0.5, 0, 0.25], ["Cl", "8n", 0.27, 0.2591, 0.6337]], "relaxed_in": "r²SCAN+rVV10", "starting_structure": "a calculated one, made by putting other elements into a structure from the Materials Project or the Crystallography Open Database and relaxing it with the learned potential PET-OMat"}, "values": {"refractive_index_at_long_wavelengths": 1.77, "electronic_permittivity": 3.13, "refractive_index_at_589_nm": 1.81, "refractive_index_at_589_nm_by_polarisation": {"across c": 1.8, "along c": 1.82}, "birefringence_at_long_wavelengths": 0.019, "birefringence_at_589_nm": 0.022, "abbe_number": 30, "onset_of_direct_absorption_at_1_per_μm_eV": 3.84, "onset_above_band_gap_eV": 0.04, "onset_of_direct_absorption_at_10_per_μm_eV": 4.85, "direct_absorption_at_589_nm_per_μm": 0, "efficiency_of_an_ideal_solar_cell_0.5_μm_thick_by_direct_absorption_percent": 0.2}, "ground_state": {"method": "r²SCAN+rVV10", "program": "dft", "energy_above_hull_meV_per_atom": 97, "magnetic_order": "none"}, "notes_on_the_results": {"notes": ["Every transition is moved up by 1.05 eV, which makes the least direct gap 3.79 eV, as in HSE06. That is also its band gap.", "The transition across r²SCAN+rVV10's least direct gap, at Γ, is allowed: its Kane energy 2|p|²/m is 1.23 eV, as a mean over polarisations (1.8 across c and 0.00 along c). That is summed over the 2 transitions within about 0.03 eV of the lowest.", "Some polarisation reaches 1 per μm at 3.82 eV, and at 4.03 eV all of them do, a spread of 0.21 eV. By axis, it is first reached at 3.82 eV across c and 4.03 eV along c.", "Up to 11 eV, the mean ε₂, smoothed by 0.1 eV, has 5 peaks, of which the lowest in energy and the most prominent are 0.89 at 5.0 eV, 2.6 at 6.7 eV, 4.6 at 9.4 eV and 4.7 at 10.3 eV.", "Spin–orbit coupling, which is left out, narrows the band gap by 0.07 eV, and may move the onsets by as much."]}, "run_times": {"this_property": ["HSE06 single point with band energies (12 atoms, 36 k-points, bands at 3 k-points): 37 s on 16 vCPUs (Intel Xeon).", "r²SCAN+rVV10 single point with independent-particle optics (12 atoms, 64 k-points, 121 bands, k·p interpolation between the k-points): 67 s on 4 vCPUs (Intel Xeon).", "r²SCAN+rVV10 single point with independent-particle optics (12 atoms, 64 k-points, 1 k-point for the optics, 27 empty bands): 38 s on 4 vCPUs (Intel Xeon).", "Together these used 17 vCPU-minutes."]}}